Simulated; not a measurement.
{"formula": "K2LiVCl6", "space_group": "Fm-3m", "property": "electric field gradients and quadrupole couplings", "method": {"name": "r²SCAN+U (U = 1 eV on V)", "program": "dft", "known_error": "In our tests on 74 crystals, none a known magnet or with a U, 83 quadrupole couplings lay typically 10% from the measured ones, but small ones can be far off, and in four salts with nearly degenerate d orbitals Fe's Mössbauer splittings were mostly 1.6 to 3 times too large."}, "notes": ["The gradients are for atoms at rest. Vzz is the tensor's principal value of largest size. A coupling is the size of eQVzz/h, for the isotope's tabulated quadrupole moment Q (Stone, IAEA, INDC(NDS)-0833, 2021).", "The gradients are those of the magnetic state, whose order, uneven filling of the orbitals or slight distortion can give a site a gradient or an asymmetry that the structure's symmetry forbids. Where it makes a site's atoms differ, the largest is given. An NQR line leaves out the hyperfine field of that order, which would split it.", "The remaining notes are on the crystal's structure and ground state.", "In our tests on five chlorides and bromides, the gap in r²SCAN with a U was up to 1.5 eV too narrow.", "r²SCAN+U can choose the wrong magnetic order, or give one to a crystal that really has none."], "caution": "The crystal's structure or ground state is in some doubt; see the notes after the results.", "values": {"sites": {"K": {"Vzz_1e21_V_per_m2": 0.082, "asymmetry": 0.01, "isotope": "39K", "quadrupole_coupling_size_MHz": 0.12, "highest_NQR_line_MHz": 0.06}, "Li": {"Vzz_1e21_V_per_m2": 0.0}, "V": {"Vzz_1e21_V_per_m2": 7.37, "asymmetry": 0.01, "isotope": "51V", "quadrupole_coupling_size_MHz": 9.27, "highest_NQR_line_MHz": 1.99}, "Cl": {"Vzz_1e21_V_per_m2": 9.76, "asymmetry": 0.21, "Vzz_axis": "along ⟨100⟩ (along its bonds to Li and V)", "isotope": "35Cl", "quadrupole_coupling_size_MHz": 19.3, "highest_NQR_line_MHz": 9.71}}}, "structure": {"cell": {"a": 9.841}, "sites": [["K", "8c", 0.25, 0.25, 0.25], ["Li", "4a", 0, 0, 0], ["V", "4b", 0.5, 0.5, 0.5], ["Cl", "24e", 0.2573, 0, 0]], "relaxed_in": "r²SCAN+U (U = 1 eV on V)", "starting_structure": "a calculated one from the Alexandria database"}, "ground_state": {"method": "r²SCAN+U", "program": "dft", "energy_above_hull_meV_per_atom": 11, "magnetic_order": "antiferromagnetic", "kind_of_order_is_decided_in_this_method": false}, "notes_on_the_results": {"notes": ["By Löwdin's projections, Cl's p orbital along the axis of Vzz holds 1.77 electrons, and the two across it 1.93 each on average. These counts move charge from anions to cations, so they compare only between sites with like neighbours, and to about 0.03 electron. In our tests an imbalance of under 0.2 electron followed the gradient poorly.", "The remaining notes are on the crystal's structure and ground state.", "The crystal lies 11 meV per atom above another structure of this formula, one built by analogy with a form of Rb₂LiVCl₆, in space group C2/m.", "The magnetic order is undecided, since the lowest states are too close to rank with confidence.", "The gap depends on the order: in r²SCAN+U and on the same k-points, another state, with a net moment of 2.0 μB per formula unit, has a gap that is 0.18 eV narrower.", "The electrons with a U may settle in several states, and this is the lowest that a search found in this cell."]}, "run_times": {"this_property": ["r²SCAN+U single point with electric field gradients (20 atoms, 108 k-points, spin-polarised): 49 s on 16 vCPUs (Intel Xeon).", "r²SCAN+U single point (20 atoms, 108 k-points, spin-polarised): 42 s on 16 vCPUs (Intel Xeon).", "Together these used 24 vCPU-minutes."]}}